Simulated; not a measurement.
{"formula": "Cs3CoCl5", "space_group": "I4/mcm", "property": "effective masses", "method": {"name": "r²SCAN+U+rVV10 without spin–orbit coupling or phonons, as the bare bands' conductivity masses, averaged over each edge's carriers at 300 K", "program": "The DFT code and BoltzTraP2 26.3.1"}, "notes": ["A carrier's mass is the harmonic mean over directions.", "The distance to the next band is the least at one k-point, among the states within 0.1 eV of the edge.", "A density-of-states mass is that of one band with both spins which would hold as many carriers.", "The moments are held in their order, which a real crystal may have lost at 300 K. Another order, even of nearly the same energy, can halve or double a heavy mass.", "These masses can depend strongly on the U, and with the same U two codes differed by a quarter in one of our tests. Real carriers in such a crystal may hop as small polarons, which are left out.", "Coordinates of k are in the reciprocal axes of the conventional cell.", "The remaining notes are on the crystal's structure and ground state.", "In our tests on five chlorides and bromides, the gap in r²SCAN with a U was up to 1.5 eV too narrow.", "r²SCAN+U+rVV10 can choose the wrong magnetic order, or give one to a crystal that really has none."], "caution": "Some of these results are doubtful; see the notes after them.", "structure": {"cell": {"a": 9.081, "c": 14.465}, "sites": [["Cs", "4a", 0, 0, 0.25], ["Cs", "8h", 0.1609, 0.6609, 0], ["Co", "4b", 0, 0.5, 0.25], ["Cl", "4c", 0, 0, 0], ["Cl", "16l", 0.1429, 0.6429, 0.3423]], "relaxed_in": "r²SCAN+U+rVV10 (U = 2.3 eV on Co)", "starting_structure": "a measured one from the Crystallography Open Database"}, "values": {"electron_mass_mₑ": 17, "electron_masses_by_direction_mₑ": {"in the ab plane": 45, "along c": 7.8}, "electron_density_of_states_mass_mₑ": 10, "effective_density_of_conduction_states_at_300_K_per_cm3": 8.3e+20, "conduction_bottom_at": "zone-boundary point k = (0, 0, 1)", "distance_to_the_next_conduction_band_of_its_spin_eV": 0.0, "distance_to_the_conduction_bottom_of_the_other_spin_eV": 1.58, "hole_mass_mₑ": 4.5, "hole_masses_by_direction_mₑ": {"in the ab plane": 3.4, "along c": 13}, "hole_density_of_states_mass_mₑ": 4.8, "effective_density_of_valence_states_at_300_K_per_cm3": 2.7e+20, "valence_top_at": "zone-boundary point k = (0.5, 0.5, 0)", "distance_to_the_next_valence_band_of_its_spin_eV": 0.0, "distance_to_the_valence_top_of_the_other_spin_eV": 0.06}, "ground_state": {"method": "r²SCAN+U+rVV10", "program": "dft", "energy_above_hull_meV_per_atom": 0, "magnetic_order": "ferromagnetic", "kind_of_order_is_decided_in_this_method": false}, "notes_on_the_results": {"notes": ["The remaining notes are on the crystal's structure and ground state.", "The magnetic order is undecided, since the lowest states are too close to rank with confidence.", "The gap depends on the order: in r²SCAN+U+rVV10 and on the same k-points, another state, with opposed spins and no net moment, has a gap that is 0.09 eV wider."], "on_the_method": {"known_error": "We have no test on magnets or on bands as narrow as its electrons' and holes', whose masses depend strongly on the functional and the U, and whose real carriers often hop as small polarons."}}, "run_times": {"this_property": ["r²SCAN+U+rVV10 single point with band energies, 5 runs (18 atoms, 75 k-points, spin-polarised): from 19 s (bands at 18 k-points) to 1.9 min (bands at 320 k-points) on 16 vCPUs (AMD EPYC), summing to 6.7 min.", "BoltzTraP2, band interpolation and Boltzmann transport (18 atoms, 22 bands, 357 irreducible k-points): 9 s on 4 vCPUs (AMD EPYC).", "Together these used 1.8 vCPU-hours."]}}